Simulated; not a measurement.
{"formula": "Ba2AgZn6Al", "space_group": "C2/m", "property": "plasma frequency and Fermi velocity", "method": {"name": "r²SCAN", "program": "The DFT code and BoltzTraP2 26.3.1", "known_error": "In our tests on 28 metals, its plasma frequencies missed the measured ones by 13% in the median and were mostly too high, most of all in the magnets Fe and FeSn, at 1.7 and 2.6 times the measured."}, "notes": ["BoltzTraP2 interpolated the bands from 1944 irreducible k-points. The sums over the Fermi surface are at 300 K, without spin–orbit coupling. The plasma frequency is Drude's, unscreened. All electrons are taken to have one mean free path λ, which isn't calculated. Correlations that make electrons heavier are left out."], "values": {"plasma_frequency_eV": 3.15, "rms_fermi_velocity_1e5_m_per_s": 4.45, "resistivity_times_mean_free_path_1e-16_ohm_m2": 23.8, "lowest_plasma_frequency_eV": 2.4, "highest_plasma_frequency_eV": 3.47, "resistivity_times_mean_free_path_along_best_axis_1e-16_ohm_m2": 19.9, "resistivity_times_mean_free_path_along_worst_axis_1e-16_ohm_m2": 38.6}, "structure": {"cell": {"a": 12.452, "b": 6.056, "c": 7.932, "beta": 129.27}, "sites": [["Ba", "4i", 0.2443, 0, 0.8378], ["Ag", "2a", 0, 0, 0], ["Zn", "4i", 0.2496, 0, 0.3638], ["Zn", "8j", 0.0686, 0.2572, 0.3131], ["Al", "2d", 0, 0.5, 0.5]], "relaxed_in": "r²SCAN", "starting_structure": "a calculated one from the Alexandria database"}, "ground_state": {"method": "r²SCAN", "program": "dft", "energy_above_hull_meV_per_atom": 86, "magnetic_order": "none"}, "notes_on_the_results": {"notes": ["The plasma frequency is 3.47 eV at 6° from the normal to the bc plane, 3.45 along b and 2.40 at 6° from c, with a root mean square of 3.15. On their own k-mesh, these sums have 0.44 states per eV and atom at the Fermi level.", "The resistivity times λ is 19.9 × 10⁻¹⁶ Ω m² along b, 20.0 at 9° from the normal to the bc plane and 38.6 at 9° from c, with a harmonic mean of 23.8."]}, "run_times": {"this_property": ["r²SCAN single point with band energies, 7 runs (10 atoms, 200 k-points): from 13 s (bands at 95 k-points) to 83 s (bands at 1,944 k-points) on 16 vCPUs, summing to 3.2 min.", "BoltzTraP2, band interpolation and Boltzmann transport, 4 runs (10 atoms, 6 bands): from 5 s (280 irreducible k-points) to 35 s (1,944 irreducible k-points) on 4 vCPUs (Intel Xeon), summing to 52 s.", "Together these used 55 vCPU-minutes."]}}